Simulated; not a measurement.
{"subject": "Segregation of Cu in place of Si to the (111) twin boundary of NiSi (MnP type)", "series": ["Guests in place of Si at the (111) twin boundary of NiSi (MnP type), in which the guest changes", "Cu in place of Si at the grain boundaries of NiSi (MnP type), in which the boundary changes"], "method": "Plane-wave PAW r²SCAN, at a cutoff of 480 eV, with no spin–orbit coupling, zero-point energy or entropy. The periodic cell has 240 sites and one guest for every 1.14 nm² of the boundary, 10.1 Å from its images. Its size is fixed, and its second boundary, whose atoms are held, is 12.7 Å away. The learned potential PET-MAD proposed forms at the boundary from 36 starts. r²SCAN relaxed 6 of those forms, mostly the likeliest to be lowest. The perfect crystal, in a cell of 96 sites, was searched likewise. Throughout, the perfect crystal included, the guest replaces one Si atom. It may prefer another sort of site, which isn't compared here. A guest beside a vacancy wasn't tried, and a large one may lie lower there. Relaxations ran to 0.015 eV/Å, looser than the program's default, on 4 k-points with a Gaussian smearing of 0.25 eV. Each energy is a single point on 21 k-points, at a smearing of 0.15 eV, with a search for lower electronic states, extrapolated to no smearing. In those the program solves a few k-points and interpolates to the rest, which isn't its default, and the search's trials take a coarser mesh. The other cells' meshes are about as dense. The other methods are such single points on r²SCAN's lowest structures, scaled to their own volume of NiSi: PBEsol (360 eV, lengths × 0.9978) and RPBE (360 eV, lengths × 1.0162). Neighbours are an element's atoms up to 1.25 times as far as its nearest. A segregation energy is a form's energy less that of the guest's lowest form in the perfect crystal, so a negative one means that the boundary binds it. Whether the guest would dissolve or precipitate isn't tested.", "known_errors": "In our tests on 6 cases in conducting compounds, twice the area moved the lowest segregation energy by 0.03 eV on average (3% of the mean size, and at most 0.05 eV), and the change in the work of separation by 0.02 eV on average (2% of the mean size, and at most 0.03 eV). Harder searches on other potentials found a form over 0.05 eV lower, in the bulk or at the boundary, in 1 of 20 random cases, and on the faces in 1 of 20. The wider cells were of NiAl, RuAl and TiN, the searches were in those, ZrN and TaN, and neither had a silicide or an antisite.", "lab_check": "Too few measurements could be compared to pass or fail our segregation energies in conducting compounds. Against the only one, a loosely measured free energy in NiAl, r²SCAN bound the guest too strongly, by 438% of the measured size.", "clean_boundary": {"method": "r²SCAN", "crystal": "MnP type", "disorientation_deg": 83.43, "energy_J_m2": 0.748, "excess_volume_A": 0.21, "work_of_separation_J_m2": 3.09, "roomiest_hole_radius_A": 2.15, "roomiest_hole_radius_in_the_bulk_A": 1.93, "repeat_in_coincidence_cells": 1, "found_by": "A search of 1,863 trials on interatomic potentials, ranked by the learned PET-MAD, varied the grains' slide, the boundary's number of atoms and its repeat, at the crystal's composition. r²SCAN relaxed the lowest candidates, and this is the lowest of those that ended soundly, or the simplest that ties with it."}, "in_the_perfect_crystal": [{"form": "in place of Si", "r²SCAN": {"site_without_the_guest": {"neighbours": "6 Ni at a mean 2.34 Å and 4 Si at a mean 2.91 Å", "Voronoi_volume_A3": 12.3}, "guest_to_neighbours_A": {"Ni": [2.4, 2.42, 2.42, 2.48, 2.48, 2.48], "Si": [2.53, 2.53, 3.03, 3.06]}, "guest_Voronoi_volume_A3": 13.0, "largest_move_of_the_host_A": 0.16, "guest_Bader_charge_e": 0.05}}], "at_the_boundary": [{"form": "in place of Si, 1.1 Å from the plane", "such_places_per_nm2": 5.25, "r²SCAN": {"site_without_the_guest": {"neighbours": "5 Ni at a mean 2.35 Å and 2 Si at a mean 2.41 Å", "Voronoi_volume_A3": 12.8}, "guest_to_neighbours_A": {"Si": [2.19, 2.48], "Ni": [2.36, 2.36, 2.4, 2.52, 2.58]}, "guest_Voronoi_volume_A3": 13.0, "largest_move_of_the_host_A": 0.19, "guest_Bader_charge_e": -0.14, "segregation_energy_eV": 0.08}}, {"form": "in place of Si, 1.3 Å from the plane (the roomiest site)", "such_places_per_nm2": 5.25, "r²SCAN": {"site_without_the_guest": {"neighbours": "5 Ni at a mean 2.31 Å and 6 Si at a mean 2.95 Å", "Voronoi_volume_A3": 13.1}, "guest_to_neighbours_A": {"Ni": [2.36, 2.38, 2.46, 2.5, 2.51], "Si": [2.44, 2.5, 2.64]}, "guest_Voronoi_volume_A3": 13.6, "largest_move_of_the_host_A": 0.18, "guest_Bader_charge_e": 0.02, "segregation_energy_eV": 0.2}}, {"form": "in place of Si, 1.3 Å from the plane", "such_places_per_nm2": 5.25, "r²SCAN": {"site_without_the_guest": {"neighbours": "6 Ni at a mean 2.35 Å and 3 Si at a mean 2.79 Å", "Voronoi_volume_A3": 12.5}, "guest_to_neighbours_A": {"Ni": [2.42, 2.43, 2.45, 2.47, 2.5, 2.54], "Si": [2.46, 2.55, 2.91]}, "guest_Voronoi_volume_A3": 13.2, "largest_move_of_the_host_A": 0.21, "guest_Bader_charge_e": 0.04, "segregation_energy_eV": 0.26}}, {"form": "in place of Si, 3.5 Å from the plane (the tightest site)", "such_places_per_nm2": 5.25, "r²SCAN": {"site_without_the_guest": {"neighbours": "6 Ni at a mean 2.32 Å and 6 Si at a mean 3.04 Å", "Voronoi_volume_A3": 12.1}, "guest_to_neighbours_A": {"Ni": [2.39, 2.4, 2.42, 2.46, 2.48, 2.48], "Si": [2.54, 2.59, 3.09, 3.11, 3.14]}, "guest_Voronoi_volume_A3": 13.1, "largest_move_of_the_host_A": 0.26, "guest_Bader_charge_e": 0.07, "segregation_energy_eV": 0.26}}, {"form": "in place of Si, 1.6 Å from the plane", "such_places_per_nm2": 5.25, "r²SCAN": {"site_without_the_guest": {"neighbours": "6 Ni at a mean 2.35 Å and 3 Si at a mean 2.80 Å", "Voronoi_volume_A3": 12.5}, "guest_to_neighbours_A": {"Ni": [2.41, 2.44, 2.47, 2.48, 2.48, 2.53], "Si": [2.43, 2.58, 3.0]}, "guest_Voronoi_volume_A3": 13.3, "largest_move_of_the_host_A": 0.2, "guest_Bader_charge_e": 0.03, "segregation_energy_eV": 0.32}}], "lowest_form": {"segregation_energy_eV": {"r²SCAN": 0.08, "PBEsol": -0.02, "RPBE": 0.05}, "agreement": "In r²SCAN the guest prefers the bulk. In PBEsol and RPBE the value is within 0.05 eV of zero. They span 0.10 eV, or 125% of the largest."}, "cohesion": {"method": "The cell is parted at the weakest cut that was found for the clean boundary (others may be as weak) by 13 Å of vacuum, with a dipole correction, and relaxed. The change in the work of separation is the guest's energy on the faces less that in its lowest form at the boundary (Rice and Wang's measure), so a positive one strengthens it and a negative one embrittles it. This is ideal brittle parting, with no plasticity, and it matters only as far as the guest gathers there. r²SCAN relaxed 4 of the potential's forms on the faces.", "lab_check": "Too few measurements could be compared to pass or fail our changes to cohesion in conducting compounds. r²SCAN had the right sign for 0 of 2 guests that mechanical tests find to strengthen NiAl's boundaries, or for 2 of 2 with the guest left where the cut finds it. No other compound was checked.", "with_the_guest_in_its_lowest_form_on_or_just_under_either_face": {"form": "in place of Si, 0.3 Å beneath the outermost plane of a face that ends in Ni and Si", "r²SCAN": {"site_without_the_guest": {"neighbours": "4 Ni at a mean 2.37 Å and 2 Si at a mean 2.57 Å"}, "guest_off_that_site_A": 0.63, "guest_to_neighbours_A": {"Si": [2.36, 2.48, 2.59], "Ni": [2.46, 2.47, 2.68, 2.97]}, "largest_move_of_the_host_A": 0.44, "guest_Bader_charge_e": 0.1, "change_in_work_function_eV": -0.01, "segregation_energy_eV": -0.55}, "change_in_work_of_separation_eV_per_guest": {"r²SCAN": -0.63, "PBEsol": -0.49, "RPBE": -0.66}, "at_this_coverage": {"r²SCAN": {"J_m2": -0.09, "percent_of_the_clean_work": -2.9}}, "agreement": "The methods agree on the sign. In r²SCAN, PBEsol and RPBE it lowers the work of separation of the boundary. They span 0.17 eV, or 26% of the largest."}, "with_the_guest_left_where_that_cut_finds_it": {"form": "in place of Si, in the outermost plane of a face that ends in Ni and Si", "r²SCAN": {"site_without_the_guest": {"neighbours": "4 Ni at a mean 2.30 Å and 1 Si at a mean 2.45 Å"}, "guest_to_neighbours_A": {"Ni": [2.38, 2.4, 2.44, 2.46], "Si": [2.39]}, "largest_move_of_the_host_A": 0.19, "guest_Bader_charge_e": 0.1, "change_in_work_function_eV": -0.04, "segregation_energy_eV": -0.06}, "change_in_work_of_separation_eV_per_guest": {"r²SCAN": -0.14, "PBEsol": -0.07, "RPBE": -0.23}, "at_this_coverage": {"r²SCAN": {"J_m2": -0.02, "percent_of_the_clean_work": -0.6}}, "agreement": "The methods agree on the sign. In r²SCAN, PBEsol and RPBE it lowers the work of this parting, which isn't the easiest. They span 0.16 eV, or 70% of the largest."}}, "structure": {"about": "The lowest form at the boundary, relaxed in r²SCAN, in Å, from the guest outwards. The boundary is normal to z.", "cell": [[10.385, 6.233, 0.0], [-7.94, 6.233, 0.0], [0.0, 0.0, 25.423]], "atoms": "Cu 0.00 0.00 0.00; Si -0.03 0.17 2.18; Ni -0.49 -1.45 -1.79; Ni -1.53 1.15 -1.38; Ni 1.88 -1.49 -0.18; Si 2.30 0.77 -0.50; Ni 0.68 2.40 -0.36; Ni -2.30 -0.15 1.16; Si -2.09 -2.01 -0.21; Si 1.74 -0.99 -2.34; Si 0.30 -3.06 -0.24; Si 0.25 1.88 -2.60; Ni 1.70 -1.37 2.38; Si -1.53 3.10 -0.21; Ni 0.67 2.35 2.64; Si -1.92 -0.38 -3.13; Si 2.40 0.81 2.76; Si -3.69 0.78 -0.52; Si -2.17 -2.10 2.40; Ni 0.34 -0.08 -3.87; Ni 2.87 2.37 1.11; Si 0.28 -3.10 2.43; Ni 3.81 -0.16 1.11; Ni 2.48 1.14 -2.89; Ni -1.48 1.14 3.58; Ni -0.50 -1.36 3.87; Ni -3.23 2.37 1.13; Ni -1.40 -3.84 1.09; Si -1.55 3.13 2.45; Si -0.40 -3.41 -2.78; Ni -2.67 -2.55 -2.56; Si 4.01 -2.12 -0.18; Si -2.23 2.87 -2.76; Ni -4.36 -1.41 -0.19; Si 2.10 4.15 -0.19; Ni 2.52 -3.93 -0.42; Si -3.71 0.81 2.77; Ni 1.64 3.67 -2.55; Ni -3.66 1.14 -2.88; Ni -0.12 4.86 -0.17; Ni 4.58 1.14 -1.34; Ni 3.45 -2.53 -2.52; Ni 1.30 -2.58 -4.09; Si 1.76 -1.01 4.60; Si 3.93 -2.08 2.41; Si -4.36 -1.03 -2.39; Ni -4.39 -1.39 2.41; Si 2.11 4.15 2.40; Si 4.20 -0.39 -3.12; Si 0.25 1.91 4.90; Ni 0.33 -5.11 -1.34; Ni -3.60 -3.86 -0.41; Ni 2.49 -3.88 2.66; Ni -0.10 4.84 2.42; Ni -0.51 3.63 -4.10; Si -0.39 1.65 -5.26; Si 4.56 3.13 -0.22; Si 3.88 2.88 -2.76; Si 2.06 0.66 -5.19; Si -1.90 -0.38 5.35; Ni -1.79 -0.11 -5.42; Si -0.07 5.19 -2.38; Si -1.89 -5.42 -0.54; Ni 2.49 1.15 5.12; Si -0.09 -1.64 -5.63; Si -2.53 -2.28 -4.84; Ni -3.61 -3.88 2.66; Ni 4.62 1.14 3.59; Ni 5.61 -1.38 -1.65; Ni -2.63 -2.54 4.78; Si -0.39 -3.33 5.00; Si 4.55 3.13 2.44; Si -6.09 0.12 -0.02; Si 6.09 0.16 -0.02; Ni 0.35 -0.09 6.10; Ni -1.82 -5.12 -2.89; Si -2.22 2.89 5.00; Ni -2.65 2.42 -5.05; Ni 0.35 -5.08 3.59; Ni 1.64 3.70 4.77; Si -1.87 -5.41 2.75; Ni -3.63 1.15 5.12; Ni -0.83 -3.82 -5.07; Si 3.57 -2.29 -4.81; Si -4.35 -1.02 4.62; Ni 3.47 -2.54 4.78; Si 1.75 3.95 -4.83; Si 6.11 0.15 2.25; Si -6.12 0.15 2.24; Ni 3.46 2.42 -5.06; Si -4.05 0.66 -5.20; Si -5.87 1.90 -2.67; Si 4.20 -0.38 5.36; Ni 2.17 -1.33 -6.33; Ni -4.79 -2.60 -4.12; Ni 4.32 -0.12 -5.41; Ni 5.60 -1.37 3.87; Ni -5.77 -0.09 -3.87; Ni -6.62 -1.38 -1.64; Si 3.89 2.89 5.00; Si -0.07 5.22 4.62; Ni 1.33 -2.58 6.34; Si 1.43 -4.57 -5.26; Si 6.34 1.89 -2.66; Ni 1.32 2.41 -6.60; Ni -0.50 3.65 6.35; Ni -1.79 -5.08 5.11; Ni 6.45 -0.10 -3.87; Ni -3.94 -1.33 -6.35; Si -0.39 1.66 7.50; Ni -0.80 1.17 -7.59; Si 2.07 0.66 7.43; Ni -6.61 -1.37 3.87; Si -2.52 -2.28 7.07; Ni -1.78 -0.11 7.64; Si -5.86 1.91 4.92; Si 1.43 0.41 -7.78; Si 5.71 1.64 -5.27; Ni 0.34 4.89 -6.35; Si -0.07 -1.64 7.86; Si -2.22 -0.57 -7.70; Ni 0.04 -1.38 -7.92; Ni -2.64 2.43 7.29; Ni -2.96 -3.83 -6.60; Si -0.70 -3.54 -7.35; Si -2.53 2.69 -7.34; Si 3.59 -2.28 7.07; Ni -0.81 -3.81 7.29; Si 6.36 1.91 4.92; Si 1.76 3.96 7.06; Ni -4.78 -2.58 6.35; Ni -5.76 -0.09 6.10; Si 6.02 -1.65 -5.62; Ni 3.47 2.43 7.29; Si -4.04 0.66 7.43; Ni -8.41 -0.15 1.10; Ni -4.78 2.41 -6.59; Si -6.19 -1.65 -5.63; Si 3.58 2.69 -7.34; Si -8.02 -0.39 -3.13; Si 3.89 -0.58 -7.69; Si -0.09 3.34 -8.09; Si 1.75 -2.89 -8.08; Ni 4.33 -0.11 7.65; Ni 6.46 -0.09 6.10; Si 1.44 -4.57 7.51; Ni 2.18 -1.33 8.58; Si -4.68 0.41 -7.78; Ni 1.33 2.41 8.83; Ni 5.30 1.17 -7.59; Ni -2.09 -2.54 -8.84; Ni -3.92 -1.33 8.58; Ni -7.89 -0.12 -5.42; Si 5.72 1.66 7.51; Si -4.36 -2.90 -8.09; Ni -2.94 1.17 -9.11; Si -8.01 -0.37 5.36; Si 8.16 0.65 -5.20; Ni 3.17 1.17 -9.11; Ni 2.19 3.69 -8.84; Ni 0.35 4.90 8.58; Ni -0.80 1.17 9.82; Ni 4.02 -2.55 -8.84; Si 6.03 -1.64 7.86; Ni -2.94 -3.82 8.83; Ni -6.07 -1.38 -7.92; Si -0.72 1.51 -9.94; Ni 1.02 -0.03 -10.04; Ni 6.14 -1.38 -7.91; Si 1.43 0.41 10.02; Si -6.18 -1.64 7.87; Si -2.21 -0.57 9.94; Si -0.69 -3.53 9.58; Ni 0.04 -1.37 10.15; Si -2.52 2.70 9.58; Ni -4.77 2.41 8.84; Ni -6.91 1.17 -7.59; Si -0.42 -1.83 -10.29; Ni -1.11 -5.06 -9.11; Si 3.59 2.70 9.58; Si -2.87 -0.81 -10.26; Si 3.90 -0.57 9.94; Ni 1.79 -2.52 -10.29; Si 3.24 -0.81 -10.26; Si 1.69 2.17 -10.46; Si 7.54 0.40 -7.78; Si -0.08 3.34 10.32; Si 1.75 -2.89 10.32; Ni -0.04 3.71 -10.29; Ni -7.89 -0.11 7.65; Si -4.67 0.41 10.02; Si 1.11 -4.72 -9.94; Si 8.18 0.66 7.43; Ni 5.31 1.17 9.82; Ni -5.09 -0.03 -10.04; Si -8.32 -0.57 -7.70; Si 5.39 1.51 -9.94; Ni -4.31 -2.52 -10.29; Si -2.58 -4.06 -10.46; Ni -2.08 -2.54 11.07; Si -4.41 2.17 -10.46; Si -4.35 -2.89 10.32; Ni -1.18 -0.06 -11.59; Si 1.41 5.42 -10.26; Ni -2.94 1.17 11.34; Ni 3.17 1.17 11.34; Ni 2.19 3.69 11.07; Si 5.69 -1.83 -10.29; Ni -6.07 -1.38 10.15; Ni 6.15 -1.38 10.15; Ni -2.11 2.47 -11.59; Ni 4.03 -2.54 11.07; Ni -6.90 1.17 9.82; Ni -0.28 -3.76 -11.59; Si -0.72 1.51 12.18; Ni 7.13 -0.03 -10.04; Ni 1.02 -0.03 12.28; Si -6.53 -1.83 -10.29; Ni -1.11 -5.06 11.34; Ni 3.99 2.47 -11.59; Si 7.54 0.41 10.02; Ni 4.93 -0.06 -11.59; Si -0.42 -1.83 12.53; Si -2.87 -0.81 12.50; Ni 1.79 -2.52 12.53; Si 3.24 -0.81 12.50; Si -8.32 -0.57 9.94; Si 1.69 2.17 12.70; Ni -0.04 3.71 12.53; Si 1.11 -4.72 12.18; Ni -5.09 -0.03 12.28; Si 5.39 1.51 12.18; Ni -4.31 -2.52 12.53; Si -2.58 -4.06 12.70; Si -4.41 2.17 12.70; Ni -7.29 -0.06 -11.59; Si 1.41 5.42 12.50; Si 5.69 -1.83 12.53; Ni 7.13 -0.03 12.28; Si -6.53 -1.83 12.53"}, "run_times": ["relaxations with the learned potential PET-MAD, which propose the guest's sites, 3 runs (96 to 240 atoms): 59 to 364 s each on 16 vCPUs (AMD EPYC, Intel Xeon).", "r²SCAN relaxation, 2 runs (96 atoms): 98 to 134 s each on 8 vCPUs (AMD EPYC).", "r²SCAN single point, with a search for lower electronic states, in the DFT code, 2 runs (96 atoms): 336 to 435 s each on 8 vCPUs (AMD EPYC).", "PBEsol stresses of the perfect crystal, for its lattice, in the DFT code (8 atoms): 54 s on 16 vCPUs (AMD EPYC).", "PBEsol single point, with a search for lower electronic states, in the DFT code, 2 runs (96 atoms): 165 to 261 s each on 8 vCPUs (AMD EPYC).", "RPBE stresses of the perfect crystal, for its lattice, in the DFT code (8 atoms): 49 s on 16 vCPUs (AMD EPYC).", "RPBE single point, with a search for lower electronic states, in the DFT code, 2 runs (96 atoms): 156 to 280 s each on 8 vCPUs (AMD EPYC).", "r²SCAN relaxation, 2 runs (240 atoms): 13 to 20 s each on one H200.", "r²SCAN relaxation, 8 runs (240 atoms): 198 to 407 s each on 16 vCPUs (AMD EPYC, Intel Xeon 6975P-C).", "r²SCAN single point, with a search for lower electronic states, in the DFT code, 8 runs (240 atoms): 59 to 107 s each on one H100.", "PBEsol single point, with a search for lower electronic states, in the DFT code, 3 runs (240 atoms): 37 to 45 s each on one H100.", "PBEsol single point, with a search for lower electronic states, in the DFT code, 2 runs (240 atoms): 35 to 40 s each on one H200.", "RPBE single point, with a search for lower electronic states, in the DFT code, 3 runs (240 atoms): 33 to 53 s each on one H100.", "RPBE single point, with a search for lower electronic states, in the DFT code, 2 runs (240 atoms): 29 to 43 s each on one H200.", "r²SCAN relaxation, 6 runs (240 atoms): 17 to 29 s each on one H100.", "r²SCAN single point, with a search for lower electronic states, in the DFT code (240 atoms): 107 s on one H200."]}